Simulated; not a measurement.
{"series": "Loss of NH2 from In(NH2)ₙMe₃₋ₙ as a radical, in the gas", "what_changes": "the number of NH2 ligands, n", "about": "These values are gathered from the members' own records, and the series may have further members that aren't given here. A pair of members is compared in the methods that have both. The methods disagree on it if two put it in opposite orders, each by more than any stated margin, and it's otherwise too close to tell if one is within that margin. Signs are counted likewise. A percentage is null where the mean size is within the margin. Agreement between methods doesn't show that they're right.", "quantities": [{"quantity": "the reaction's enthalpy at 298 K, in kJ/mol", "methods_and_checks": ["Single points, in Gaussian bases, on PBE0-D3(BJ) structures, with shared vibrational and spin–orbit terms. CCSD(T) is in a triple-zeta basis, with MP2's correction to quadruple zeta. A member may never have been made. The check that follows covers only the members that are marked as within it. On 36 measured main-group bond enthalpies (nearly all to H, halogens or alkyls, and none of them to Ga or In), ωB97M-V is off by a mean of 10 kJ/mol (3.1%), and passes the marks that were set beforehand."], "members": [{"member": "InMe2(NH2)", "ωB97M-V": 324.4, "PBE0-D3(BJ)": 309.0, "r²SCAN-D4": 299.6, "ωB97M(2)": 327.9, "CCSD(T)": 322.1}, {"member": "InMe(NH2)2", "ωB97M-V": 312.5, "PBE0-D3(BJ)": 297.0, "r²SCAN-D4": 285.4, "ωB97M(2)": 315.0, "CCSD(T)": 309.9}, {"member": "In(NH2)3", "ωB97M-V": 302.3, "PBE0-D3(BJ)": 285.6, "r²SCAN-D4": 271.4, "ωB97M(2)": 305.3, "CCSD(T)": 300.1}], "agreement": {"margin": 4.0, "all methods": {"on_each_member's_sign": {"agree": 3, "disagree": 0}, "on_each_pair's_order": {"agree": 3, "disagree": 0}}, "PBE0-D3(BJ) against ωB97M-V": {"on_each_member's_sign": {"agree": 3, "disagree": 0}, "on_each_pair's_order": {"agree": 3, "disagree": 0}, "mean_difference": -15.9, "mean_absolute_difference_as_percent_of_the_mean_size": 5.1, "mean_absolute_difference_in_changes_between_members_as_percent_of_their_mean_size": 5.9}, "r²SCAN-D4 against ωB97M-V": {"on_each_member's_sign": {"agree": 3, "disagree": 0}, "on_each_pair's_order": {"agree": 3, "disagree": 0}, "mean_difference": -27.6, "mean_absolute_difference_as_percent_of_the_mean_size": 8.8, "mean_absolute_difference_in_changes_between_members_as_percent_of_their_mean_size": 27.6}, "ωB97M(2) against ωB97M-V": {"on_each_member's_sign": {"agree": 3, "disagree": 0}, "on_each_pair's_order": {"agree": 3, "disagree": 0}, "mean_difference": 3.0, "mean_absolute_difference_as_percent_of_the_mean_size": 1.0, "mean_absolute_difference_in_changes_between_members_as_percent_of_their_mean_size": 4.5}, "CCSD(T) against ωB97M-V": {"on_each_member's_sign": {"agree": 3, "disagree": 0}, "on_each_pair's_order": {"agree": 3, "disagree": 0}, "mean_difference": -2.37, "mean_absolute_difference_as_percent_of_the_mean_size": 0.8, "mean_absolute_difference_in_changes_between_members_as_percent_of_their_mean_size": 1.8}}}, {"quantity": "the length of the bond that breaks, in Å", "methods_and_checks": ["Relaxed in PBE0-D3(BJ), in the DFT code. On 33 measured gas-phase bond lengths, PBE0-D3(BJ) is off by a mean of 0.009 Å (0.5%), and passes the marks that were set beforehand."], "members": [{"member": "InMe2(NH2)", "PBE0-D3(BJ)": 2.024}, {"member": "InMe(NH2)2", "PBE0-D3(BJ)": 2.027}, {"member": "In(NH2)3", "PBE0-D3(BJ)": 2.026}]}]}